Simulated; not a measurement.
{"formula": "Y2(CN2)3", "space_group": "R-3c", "property": "electronic permittivity and Born charges", "method": {"name": "HSE06 perturbation theory, with the ions held, on the structure from r²SCAN", "program": "dft", "known_error": "In our tests of HSE06 on 19 crystals without moments, the electronic permittivity was typically 2% from the measured one, and at worst 35% too low."}, "notes": ["The indices and the reflectance, at normal incidence, hold well below the gap and above the vibrations, and the polarisability is by Clausius and Mossotti's relation. A single permittivity is a mean over directions, and the single index and the reflectance follow from the mean electronic permittivity. The principal indices are listed lowest first, and the birefringence is their spread.", "Tensors have x along a and y in the plane of a and b, and a Born tensor is that of the atom at its site's listed position, with a row for each direction of the field.", "The structure's stability wasn't tested in HSE06.", "The remaining notes are on the crystal's structure and ground state.", "The gap in r²SCAN is typically 20 to 30% too narrow, by our tests."], "structure": {"cell": {"a": 6.451, "c": 29.738}, "sites": [["Y", "12c", 0, 0, 0.1635], ["C", "18e", 0.2926, 0, 0.25], ["N", "36f", 0.0065, 0.4143, 0.9553]], "relaxed_in": "r²SCAN", "starting_structure": "a calculated one from the Materials Project"}, "values": {"electronic_permittivity": 3.35, "refractive_index": 1.83, "principal_refractive_indices": [1.646, 1.646, 2.155], "birefringence": 0.509, "reflectance_below_the_gap": 0.086, "electronic_polarisability_Å3_per_formula_unit": 18.8, "electronic_permittivity_tensor": [[2.71, 0, 0], [0, 2.71, 0], [0, 0, 4.64]], "born_charges_e": [{"site": "Y", "mean": 4.12, "tensor": [[3.62, 0.1, 0], [-0.1, 3.62, 0], [0, 0, 5.12]]}, {"site": "C", "mean": 1.98, "tensor": [[0.09, 0, 0], [0, 0.88, -1.96], [0, -1.81, 4.98]]}, {"site": "N", "mean": -2.37, "tensor": [[-1.81, -0.19, 1.13], [-0.27, -1.08, -0.73], [1.06, -0.78, -4.2]]}]}, "ground_state": {"method": "r²SCAN", "program": "dft", "energy_above_hull_meV_per_atom": 7, "magnetic_order": "none"}, "notes_on_the_results": {"notes": ["The remaining notes are on the crystal's structure and ground state.", "The crystal lies 7 meV per atom above another structure of this formula, one built by analogy with a form of Tm₂C₃N₆, in space group C2/m."]}, "run_times": {"this_property": ["HSE06 single point (22 atoms, 16 k-points): 15 s on 16 vCPUs (AMD EPYC).", "HSE06 DFPT permittivity and Born charges with their ground state (22 atoms, 16 k-points): 3.0 min on 32 vCPUs (AMD EPYC).", "Together these used 99 vCPU-minutes."]}}